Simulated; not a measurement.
{"formula": "Sr2AuZn7", "space_group": "P-4m2", "property": "Mössbauer parameters", "of": {"nucleus": "197Au"}, "method": {"name": "r²SCAN", "program": "dft", "known_error": "Those of linear gold(I) were 11 to 38% too small, and those of square-planar gold(III) up to 1.9 mm/s off, most of all where the measured one is near zero."}, "notes": ["Spin–orbit coupling is left out, which can move the gradients at and beside Au. In our tests it moved some heavy elements' by next to nothing, and Bi's in Bi₂Se₃ by over half.", "The line was fitted to shifts from −1.47 to +2.45 mm/s, so one outside that range may be further off."], "values": {"sites": {"Au": {"isomer_shift_mm_per_s": null, "quadrupole_splitting_mm_per_s": 1.14, "Vzz_1e21_V_per_m2": 10.8, "asymmetry": 0, "Vzz_axis": "along c"}}}, "structure": {"cell": {"a": 4.401, "c": 10.492}, "sites": [["Sr", "2g", 0, 0.5, 0.2505], ["Au", "1a", 0, 0, 0], ["Zn", "1b", 0.5, 0.5, 0], ["Zn", "1c", 0.5, 0.5, 0.5], ["Zn", "1d", 0, 0, 0.5], ["Zn", "2g", 0, 0.5, 0.6245], ["Zn", "2g", 0, 0.5, 0.8685]], "relaxed_in": "r²SCAN", "starting_structure": "a calculated one from the Alexandria database"}, "ground_state": {"method": "r²SCAN", "program": "dft", "energy_above_hull_meV_per_atom": 55, "magnetic_order": "none"}, "notes_on_the_results": {"notes": ["The parameters are for atoms at rest. Velocities are for the γ ray of 77.3 keV. The splitting has the sign of eQVzz, for the ground level's tabulated quadrupole moment Q of +547 mb (Stone, IAEA, INDC(NDS)-0833, 2021).", "At Au the isomer shift comes out as +4.42 mm/s.", "By Löwdin's projections in the DFT code, Au's d orbitals hold 9.76 electrons, and dxy + dx²−y² − (dxz + dyz)/2 − dz² is +0.01, with z along the axis of Vzz. These counts move charge from anions to cations, so they compare only between sites with like neighbours, and to about 0.03 electron. A positive imbalance makes Vzz more positive, but uneven p orbitals, which aren't counted, often outweigh it.", "The isomer shift is against a source in Pt, from the density at the nucleus by a straight line that is fitted to the measured shifts of 12 sites. It misses those by nearly a fifth of their range, so the shift isn't given as a value."]}, "run_times": {"this_property": ["r²SCAN single point with electric field gradients (10 atoms, 1,960 k-points): 58 s on 4 vCPUs (Intel Xeon).", "r²SCAN single point with electric field gradients on a coarser k-mesh as a check (10 atoms, 968 k-points): 92 s on 4 vCPUs (Intel Xeon).", "r²SCAN single point (10 atoms, 432 k-points): 41 s on 4 vCPUs (AMD EPYC).", "Together these used 13 vCPU-minutes."]}}